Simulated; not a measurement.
{"formula": "Y2RhIr", "space_group": "P4/mmm", "property": "magnetic ground state among collinear orders", "method": {"name": "r²SCAN", "program": "dft", "known_error": "On metals with no moment on V to Ni or in an f shell in our tests, it told rightly whether a magnet has a net moment or is an antiferromagnet in 4 of 7, gave moments to 7 of 18 that have no magnetic order, and made weak magnets' moments several times too large. Its competing phases and elements may have used any of our builds. Put on one zero, their energies agreed within 0.13 meV per atom in nine of ten, but about one magnetic run in fifty ended in another state."}, "notes": ["The moments are spins alone, and a site's is that within a sphere whose radius is about 0.4 of its atom's shortest bond.", "The values with spin–orbit coupling rest on a further run, with no atom moved and the spins started along c. All the others leave it out.", "The polarisation is averaged over about 0.1 eV."], "caution": "Some of these results are doubtful; see the notes after them.", "values": {"magnetic_order": "ferromagnetic", "kind_of_order_is_decided_in_this_method": true, "net_moment_μB_per_formula_unit": 0.15, "magnetisation_T": 0.022, "site_moments_μB": {"Ir": 0.23}, "spin_polarisation_at_fermi_level_percent": 8, "with_spin_orbit": {"sizes_of_spin_moments_μB": {"Ir": 0.2}, "net_spin_moment_μB_per_formula_unit": 0.14}, "without_it_on_the_same_k_points": {"sizes_of_spin_moments_μB": {"Ir": 0.24}, "net_spin_moment_μB_per_formula_unit": 0.16}, "list_of_orders": [{"order": "parallel spins", "energy_meV_per_magnetic_atom": 0}, {"order": "spins opposed in half of the Ir–Ir pairs at 3.42 Å and none at 6.84 Å", "energy_meV_per_magnetic_atom": 4.8}, {"order": "spins opposed in none of the Ir–Ir pairs at 3.42 Å and 1/3 at 6.84 Å", "energy_meV_per_magnetic_atom": 5.1}, {"order": "no moments", "energy_meV_per_magnetic_atom": 10.9}]}, "structure": {"cell": {"a": 3.419, "c": 6.825}, "sites": [["Y", "2g", 0, 0, 0.2512], ["Rh", "1c", 0.5, 0.5, 0], ["Ir", "1d", 0.5, 0.5, 0.5]], "relaxed_in": "r²SCAN", "starting_structure": "a calculated one from the Open Quantum Materials Database"}, "ground_state": {"method": "r²SCAN", "program": "dft", "energy_above_hull_meV_per_atom": 16}, "notes_on_the_results": {"notes": ["By their coarse meshes of k-points, the list's energies can be several meV off.", "The crystal lies 16 meV per atom above another structure of this formula, one from the Materials Project in space group Fm-3m.", "DFT often gives a metal weak moments that the real one lacks, so this one's may not be real.", "This is the lowest state found from eight collinear starts. The list's distances and energies, per Ir, are from rougher runs with fewer k-points, on the structure relaxed from parallel spins. With the full k-points, and relaxed only where that promised a gain, the best other state lies 4.3 meV per Ir higher."]}}